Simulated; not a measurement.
{"formula": "Ca3Ce2TiAs6", "space_group": "C2/m", "property": "refractive index and optical absorption", "method": {"name": "r²SCAN by independent particles, moved to HSE06's gap, without excitons, local fields, phonons or spin–orbit coupling", "program": "dft", "known_error": "In our tests on 54 crystals with direct gaps over 1.2 eV, it missed the refractive index measured below the gap by 3% on average, while Abbe numbers were about a quarter too high, and absorption near the edge was often only half the measured."}, "notes": ["r²SCAN misplaces the f levels of Ce, so the transitions from or to them are unreliable.", "The onsets share the error of HSE06's gap. In our three tests on gaps that end in an empty f level, HSE06 without spin–orbit coupling lay 0 to 1.1 eV above the measured optical gap.", "The remaining notes are on the crystal's structure and ground state.", "r²SCAN leaves the 4f electron of trivalent Ce at the Fermi level, which can make an insulator a metal. A partly filled 4f shell has several states in r²SCAN, and a calculation can end in one that is up to 0.1 eV per atom above the lowest."], "caution": "The crystal's structure or ground state is in some doubt; see the notes after the results.", "structure": {"cell": {"a": 7.117, "b": 12.336, "c": 7.197, "beta": 109.41}, "sites": [["Ca", "2a", 0, 0, 0], ["Ca", "4g", 0, 0.3297, 0], ["Ce", "4h", 0, 0.1661, 0.5], ["Ti", "2d", 0, 0.5, 0.5], ["As", "4i", 0.2642, 0, 0.727], ["As", "8j", 0.2319, 0.3434, 0.7267]], "relaxed_in": "r²SCAN", "starting_structure": "a calculated one from the Alexandria database"}, "values": {"refractive_index_at_long_wavelengths": 4.0, "electronic_permittivity": 16.0, "refractive_index_at_589_nm": 3.11, "refractive_index_at_589_nm_by_polarisation": {"along a": 3.14, "along b": 3.18, "perpendicular to the ab plane": 3.17}, "birefringence_at_long_wavelengths": 0.553, "birefringence_at_589_nm": 0.04, "abbe_number": null, "onset_of_direct_absorption_at_1_per_μm_eV": 1.16, "onset_above_band_gap_eV": 0.64, "onset_of_direct_absorption_at_10_per_μm_eV": 1.3, "direct_absorption_at_589_nm_per_μm": 58, "efficiency_of_an_ideal_solar_cell_0.5_μm_thick_by_direct_absorption_percent": 9.9}, "ground_state": {"method": "r²SCAN", "program": "dft", "energy_above_hull_meV_per_atom": 39, "magnetic_order": "none"}, "notes_on_the_results": {"notes": ["Every transition is moved up by 0.40 eV, which makes the least direct gap 1.02 eV, as in HSE06. The band gap in HSE06 is 0.53 eV, and without phonons nothing is absorbed between the two.", "The transition across r²SCAN's least direct gap, at Γ, is forbidden or nearly so: its Kane energy 2|p|²/m is under 0.01 eV. The first transition at that point whose mean Kane energy is 1 eV or more lies 2.49 eV higher.", "The polarisations' onsets lie close together: their spread, from where one reaches 1 per μm to where all do, is 0.02 eV.", "Up to 8 eV, the mean ε₂, smoothed by 0.1 eV, has peaks of 26 at 1.8 eV, 11 at 3.2 eV and 8.8 at 5.5 eV.", "Light of 589 nm lies above the direct gap, so the index there is the real part of a complex one, which we haven't tested and which can change fast with the wavelength. The mean index doesn't rise from 656 nm to 486, where it is 3.84 and 2.51, so it has no Abbe number.", "Sunlight (AM1.5G) offers 66.0 mA/cm² above the band gap of 0.53 eV, of which a film 500 nm thick on a mirror, with no reflection at its front, absorbs 42.6 by direct transitions. With only the radiative loss of a perfect absorber with that gap, a film's efficiency would be 9.9%. With so indirect a gap a real film also absorbs with a phonon's help, as silicon does, and could be far more efficient.", "The remaining notes are on the crystal's structure and ground state.", "In r²SCAN, a gap as narrow as this crystal's is often half the real one, or less.", "Its Ce comes out tetravalent, with no moment, which is doubtful in a compound without N, O, F or Cl: in our tests Ce was trivalent in all 30 such compounds that had a gap and a measured structure, though most of their formulas ask for that. So the real crystal, if it exists, may have moments on Ce, and then a narrower gap or none, whatever the method's usual error."]}, "run_times": {"this_property": ["HSE06 single point with band energies (12 atoms, 4×4×4 k-mesh, bands at 2 k-points): 3.2 min on 16 vCPUs (Intel Xeon).", "r²SCAN single point with independent-particle optics (12 atoms, 5×5×5 k-mesh, 177 bands, k·p interpolation between the k-points): 3.0 min on 4 vCPUs (Intel Xeon).", "r²SCAN single point with independent-particle optics (12 atoms, 5×5×5 k-mesh, 1 k-point for the optics, 63 empty bands): 43 s on 4 vCPUs (AMD EPYC).", "Together these used 66 vCPU-minutes."]}}